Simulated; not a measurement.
{"formula": "HfRh3B", "space_group": "Pm-3m", "property": "phonon-limited electrical resistivity", "method": {"name": "An attempt at harmonic phonons and their coupling to the electrons by linear response in r²SCAN, without spin–orbit coupling, and then at the Boltzmann equation, whose result our own script scales to the converged plasma energy", "program": "dft", "known_error": "In our tests it gave 0.35 to 1.6 times the measured resistivities of 37 compounds, and typically 0.85 times. Those runs had passed the checks that this one failed."}, "notes": ["The DFT code relaxed the crystal again in r²SCAN, where its volume is the same. Linear response gave its harmonic phonons and their coupling to the electrons, on a mesh that stands for a supercell 12 Å wide. The electrons' smearing of 0.4 eV, with which the phonons were calculated, can hide a weak charge-density wave. For the sums over the Fermi surface, the phonons and their coupling were interpolated onto a much denser mesh."], "caution": "Some of these results are doubtful; see the notes after them.", "structure": {"cell": {"a": 4.096}, "sites": [["Hf", "1a", 0, 0, 0], ["Rh", "3c", 0, 0.5, 0.5], ["B", "1b", 0.5, 0.5, 0.5]], "relaxed_in": "r²SCAN", "starting_structure": "a calculated one from the Materials Project"}, "values": {"resistivity_300K_microohm_cm": null}, "ground_state": {"method": "r²SCAN", "program": "dft", "energy_above_hull_meV_per_atom": 43, "magnetic_order": "none"}, "notes_on_the_results": {"notes": ["No value is given. It is a semimetal or a poor metal, with a plasma energy of 0.5 eV in r²SCAN, whose few carriers depend too much on the functional and the mesh.", "The run's numbers follow all the same. They may be far off.", "By the Boltzmann equation, phonons give a perfect crystal 45.5 μΩ cm at 300 K.", "Carriers, in r²SCAN: a plasma energy of 0.47 eV, 0.01 states per eV per atom at the Fermi level, and a root mean square speed of 0.37 × 10⁶ m/s. The density of states is averaged over much less than 0.1 eV, and a mean over that range differs from it.", "Scattering: λ = 0.01, and λ_tr = 0.01 with each collision counted by how much it turns the current. Half of λ_tr comes from phonons under 10.6 meV. The lifetime, by Drude's formula, is 487 fs.", "In μΩ cm, the resistivity is 1207 λ_tr over the square of the plasma energy in eV, times 0.96 for how fully 300 K excites the phonons, and times 1.01 for the rest: the current favours the states that scatter least, and the bands change within kT of the Fermi level. With only the temperature and the phonons' excitation changed, as in Ziman's formula, it rises by 0.357% per K at 300 K, and falls to 8.32 μΩ cm at 77 K, where that formula errs high. Half of the resistivity at 77 K comes from phonons under 10.3 meV.", "The mean free path, weighted by the current, is 197 nm. A square wire 8 nm wide along an edge of the cubic cell would have 763 μΩ cm, if its walls scatter every electron diffusely. That isn't converged, so it isn't among the values.", "By Drude's formula, the resistivity is scaled from the plasma energy on the Fermi surface's mesh to the converged one. The mean free path isn't scaled, and its change with the mesh isn't given. With an eighth of the points on the mesh for the Fermi surface, the resistivity comes out 16% higher, and the wire's differs by 35%. That is usually mostly the coarser mesh's own error, and no error bar. The full mesh's density of states is within 3% of the converged one. The phonons' own mesh wasn't refined. The phonons were calculated directly at none of the wavevectors that would double the primitive cell, so an instability there could be missed.", "The remaining notes are on the crystal's structure and ground state.", "The ground state's bands, in r²SCAN, touch or overlap only slightly, and that functional can close a real gap."]}, "run_times": {"this_property": ["r²SCAN single point, 2 runs (5 atoms): 4 s (1,372 k-points) and 6 s (128 k-points) on 4 vCPUs.", "r²SCAN relaxation (5 atoms, 9×9×9 k-mesh, 3 steps): 10 s on 4 vCPUs (Intel Xeon).", "r²SCAN DFPT electron–phonon coupling with its ground state, Boltzmann resistivity and Eliashberg equations (5 atoms, 9×9×9 k-mesh, 3×3×3 q-mesh, 24×24×24 fine k- and q-mesh): 26 min on 16 vCPUs (AMD EPYC).", "Together these used 7.0 vCPU-hours."]}}